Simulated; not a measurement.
{"formula": "CsTlZn2Cl8", "space_group": "R-3", "property": "Bader charges", "method": {"name": "r²SCAN+rVV10, with Bader's analysis of the density", "program": "our DFT code", "known_error": "In our tests on over 100 crystals, our DFT code's and VASP's mean charges of an element differed by 0.01 e in the median, and by about 0.3 e at most, in perchlorates, where our DFT code's match a calculation with all the electrons."}, "notes": ["Sites are numbered by element in the order of the structure's list, and are given only where an element's atoms differ by 0.05 e or more.", "A Bader charge is not an oxidation state: in a salt it's usually smaller, and in an alloy it also counts how the atoms share the space.", "Our own script averages the atoms' charges, and gives any maximum of the density on a bond between two like atoms of a non-metal or metalloid to those atoms.", "The values leave out spin–orbit coupling.", "The remaining notes are on the crystal's structure and ground state.", "The gap of a halide in r²SCAN+rVV10 is typically 25 to 35% too narrow, by our tests."], "caution": "The crystal's structure or ground state is in some doubt; see the notes after the results.", "values": {"mean_charges_e": {"Cs": 0.89, "Tl": 1.42, "Zn": 1.17, "Cl": -0.58}, "charges_of_unlike_sites_e": {"Cl1": -0.66, "Cl2": -0.56}, "mean_basin_volumes_Å3": {"Cs": 36.8, "Tl": 17.7, "Zn": 12.6, "Cl": 29.9}}, "structure": {"cell": {"a": 6.324, "c": 27.596}, "sites": [["Cs", "3a", 0, 0, 0], ["Tl", "3b", 0, 0, 0.5], ["Zn", "6c", 0, 0, 0.2492], ["Cl", "6c", 0, 0, 0.3284], ["Cl", "18f", 0.0104, 0.3472, 0.7788]], "relaxed_in": "r²SCAN+rVV10", "starting_structure": "a calculated one from the Alexandria database"}, "ground_state": {"method": "r²SCAN+rVV10", "program": "our DFT code", "energy_above_hull_meV_per_atom": 26, "magnetic_order": "none"}, "notes_on_the_results": {"notes": ["The remaining notes are on the crystal's structure and ground state.", "The crystal's relaxation moved far from the starting structure."]}, "run_times": {"this_property": ["Our DFT code, r²SCAN+rVV10 single point with Bader charges (12 atoms, 196 k-points): 19 s on 16 vCPUs (Intel Xeon)."]}}